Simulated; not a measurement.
{"formula": "Sc4IrAl", "space_group": "F-43m", "property": "relaxed structure and formation energy", "method": {"name": "r²SCAN", "program": "dft", "known_error": "On alloys and other crystals with few anions or none in our tests, it missed measured formation enthalpies by 0.05 eV per atom and volumes by 1.5% on average. Its competing phases and elements may have used any of our builds. Put on one zero, their energies agreed within 0.13 meV per atom in nine of ten, but about one magnetic run in fifty ended in another state."}, "notes": ["A learned potential took the relaxation's first steps, and DFT finished it. No distortion of lower symmetry was looked for, except any that an order of spins or orbitals brings, so the crystal may be unstable against one.", "The values with spin–orbit coupling rest on a further run, with no atom moved and the spins started along c. All the others leave it out.", "The hull is built from a list of measured and predicted phases of these elements, in the same method. Most of those were relaxed by a learned potential and then loosely by DFT, which in a few left the potential's cell as it was.", "In our tests the cohesive energies of 22 transition metals missed by 0.4 eV per atom on average, and a compound carries its elements' errors in proportion.", "The states at the Fermi level are averaged over about 0.1 eV.", "A label such as Sc1 counts that element's sites, in the structure's order.", "The formation energy is relative to hcp Sc (ferromagnetic in r²SCAN, unlike the real metal; the moments lower that metal by about 40 meV per Sc atom), fcc Ir and fcc Al.", "Our list of phases has no other structure of this formula, so none was compared."], "caution": "Some of these results are doubtful; see the notes after them.", "structure": {"cell": {"a": 12.629}, "sites": [["Sc", "16e", 0.1035, 0.1035, 0.1035], ["Sc", "24f", 0.3098, 0, 0], ["Sc", "24g", 0.5538, 0.25, 0.25], ["Ir", "16e", 0.8911, 0.8911, 0.8911], ["Al", "16e", 0.3302, 0.3302, 0.3302]], "relaxed_in": "r²SCAN", "before_relaxation": {"source": "a calculated one from the Alexandria database", "space_group": "F-43m", "cell": {"a": 12.63}, "sites": [["Sc", "16e", 0.1053, 0.1053, 0.1053], ["Sc", "24f", 0.3108, 0, 0], ["Sc", "24g", 0.5542, 0.25, 0.25], ["Ir", "16e", 0.8924, 0.8924, 0.8924], ["Al", "16e", 0.3307, 0.3307, 0.3307]]}}, "values": {"formation_energy_eV_per_atom": -0.619, "energy_above_hull_meV_per_atom": 18, "cohesive_energy_eV_per_atom": 5.09, "band_gap_eV": 0.0, "states_at_fermi_level_per_eV_per_atom": 0.57, "unenhanced_sommerfeld_coefficient_mJ_per_K2_per_mol_of_atoms": 1.35, "density_g_per_cm3": 5.26, "volume_Å3_per_atom": 20.98, "magnetic_order": "ferromagnetic", "kind_of_order_is_decided_in_this_method": false, "net_moment_μB_per_formula_unit": 0.35, "formation_energy_with_spin_orbit_eV_per_atom": -0.615, "band_gap_with_spin_orbit_eV": 0.0, "dimensions_of_bonding": 3, "is_polar": false, "nearest_neighbours_Å": {"Sc–Ir": 2.61, "Al–Al": 2.86, "Sc–Al": 3.04}, "neighbours": {"Sc1": "3 Ir at 2.68 Å, 3 Al at 3.10 Å and 6 Sc (3 at 3.19 and 3 at 3.28 Å)", "Sc2": "2 Al at 3.04 Å, 10 Sc (2 at 3.19, 4 at 3.32 and 4 at 3.40 Å) and 2 Ir at 3.20 Å", "Sc3": "2 Ir at 2.61 Å (149° apart), 2 Al at 3.17 Å and 10 Sc (2 at 3.28, 4 at 3.32 and 4 at 3.50 Å)", "Ir": "9 Sc (3 at 2.61, 3 at 2.68 and 3 at 3.20 Å)", "Al": "3 Al at 2.86 Å and 9 Sc (3 at 3.04, 3 at 3.10 and 3 at 3.17 Å) [icosahedron]"}, "shortest_distances_of_other_pairs_Å": {"Ir–Ir": 3.89}, "lowest_mixture_of_other_formulas": [{"formula": "Sc11Ir4", "space_group": "Fm-3m", "share_of_atoms": 0.517, "formation_energy_eV_per_atom": -0.746, "structure_is_from": "the Materials Project"}, {"formula": "Sc2Al", "space_group": "P6_3/mmc", "share_of_atoms": 0.379, "formation_energy_eV_per_atom": -0.376, "structure_is_from": "the Materials Project"}, {"formula": "Sc6Ir5Al7", "space_group": "P6_3/mcm", "share_of_atoms": 0.103, "formation_energy_eV_per_atom": -1.045, "structure_is_from": "OQMD"}], "energy_above_that_mixture_meV_per_atom": 18}, "notes_on_the_results": {"notes": ["The relaxed crystal is itself among the listed phases, one from Alexandria.", "The magnetic order is undecided, since the lowest states are too close to rank with confidence. DFT often gives a metal weak moments that the real one lacks, so this one's may not be real.", "Its states at the Fermi level have no value with spin–orbit coupling, since the ground state and the further runs with it and without it don't all have the same net moment, which may or may not be the coupling's doing.", "The moments vanish in a run with spin–orbit coupling, so the magnetic order that is given may exist only without it."]}, "run_times": {"relaxation_and_ground_state": ["The learned potential PET-MAD, first guess at the structure, which DFT may not use (24 atoms): 15 s on 4 vCPUs (Intel Xeon).", "r²SCAN single point, 5 runs (24 atoms): from 11 s (4×4×4 k-mesh, light settings) to 30 s (4×4×4 k-mesh, spin-polarised, light settings) on 4 vCPUs (AMD EPYC), summing to 1.9 min.", "r²SCAN single point, 7 runs: from 15 s (24 atoms, 6×6×6 k-mesh) to 1.7 min (48 atoms, 32 k-points, spin-polarised, light settings) on 16 vCPUs, summing to 6.9 min.", "r²SCAN relaxation (24 atoms, 5×5×5 k-mesh, spin-polarised, 4 steps): 32 s on 16 vCPUs (AMD EPYC).", "r²SCAN single point with band energies (24 atoms, 6×6×6 k-mesh, bands at 32 k-points, spin-polarised): 49 s on 16 vCPUs (AMD EPYC).", "r²SCAN single point with density of states (24 atoms, 4×4×4 k-mesh, 8×8×8 k-mesh for the density of states, spin-polarised): 29 s on 16 vCPUs (AMD EPYC).", "r²SCAN+SOC single point with density of states (24 atoms, 4×4×4 k-mesh, 8×8×8 k-mesh for the density of states): 3.7 min on 16 vCPUs (AMD EPYC).", "Together these used 3.5 vCPU-hours."]}}